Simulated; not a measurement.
{"title": "SiH₄(g) → SiH₃* + H*, at the two atoms of one dimer (bare Si and bare Si) on Si(001)-2×1, with one Sb atom just under the site", "sort": "dissociative adsorption", "process": "epitaxy on Si from the vapour, or its doping, pretreatment or contamination", "equation": "SiH₄(g) → SiH₃* + H*", "surface": "Si(001)-2×1, with one Sb atom just under the site: rows of dimers, eight to a cell. It is clean. The site is the two atoms of one dimer (Si and Si), which are bare. In the equation, * marks a group on the surface.", "molecules": ["silane"], "series": [{"series": "dissociative adsorption, as a guest atom changes (reaction: SiH₄(g) → SiH₃* + H*; crystal: Si; face: (001)-2×1; cover of the other sites: none; at the two atoms of one dimer (bare Si and bare Si))", "what_changes": "a guest atom", "here": "with one Sb atom just under the site"}, {"series": "dissociative adsorption, as the reaction changes (crystal: Si; face: (001)-2×1; cover of the other sites: none; a guest atom: with one Sb atom just under the site; at the two atoms of one dimer (bare Si and bare Si))", "what_changes": "the reaction", "here": "SiH₄(g) → SiH₃* + H*"}], "method": {"slab": "The slab has 7 atomic layers, and was built at the bulk's r²SCAN+rVV10 lattice constants. Its lowest two layers are held, as is the underside's ending of H. The top's reconstruction and cover were chosen, and weren't tested against others. For this record DFT relaxed all but the 64 held atoms of the slab's 144 (Si₁₁₁SbH₃₂), in a periodic cell of 15.37 by 15.37 Å at 90° (2.36 nm²) that is 25 Å high.", "dft": "Plane-wave PAW DFT in our DFT code, with a cutoff of 510 eV (around which the plane waves fade out), the single k-point (0.25, 0.25), Gaussian smearing of 0.02 eV and a dipole correction. Each gas is one molecule in a box, at the same cutoff. Structures were converged on r²SCAN+rVV10's own forces, to 0.03 eV/Å unless a doubt says otherwise, by our optimiser, in which a learned potential only chooses the next point. Each energy is then a single point with a search for lower electronic states, magnetic ones included. The values in HSE06-D3(BJ), rev-vdW-DF2 and RPBE are such single points on r²SCAN+rVV10's structures, and not those methods' own minima or saddles. RPBE has no dispersion term, so can put a state that dispersion binds, as it does a large adsorbed molecule, far too high.", "search": "Paths were searched with the potential PET-MAD (PET-MAD-S 1.6, learned from r²SCAN without spin), with D3(BJ) added. From 2 choices of reacting atoms it relaxed 203 poses with the bonds half made, tried to climb from 18 of them to saddles, and drove the bonds from 20 other starts, and found 9 paths, repeats included. Some of those tries were on this slab with its other bare atoms of group IV capped by H, since the potential can let them catch the fragments. A saddle from there was only a first guess on the bare slab. One of the lowest paths was then tried in DFT. Each saddle has a negative curvature in DFT, and was followed down on both sides. A lower path, or another reaction altogether, may exist. Any barrier between the gas and the path's start wasn't searched for in DFT. For the product, DFT also began from a like step's form, with this step's elements put in and relaxed on a learned potential.", "zero_point_terms": "They are harmonic, from the vibrations of 11 atoms at and around the reacting bonds, with all the others held. Each is for r²SCAN+rVV10's own states, and needn't suit a method whose value is between others.", "warnings": "The optimiser's points go through the program's interface for dynamics, which can warn of a trajectory's energy whenever the search jumps to an unrelated structure. A real change of electronic state at a given structure shows against its single point, and is then listed as a doubt."}, "known_errors": ["This sort of step missed our check against measurements. Against 3 measured activation energies of hydrides' and HCl's sticking on Si(001) and Ge(001), with zero-point terms added and the lowest of our mechanisms for each, r²SCAN+rVV10 was off by 0.33 eV on average (98% of their mean size), and too low in each. On the same structures the error was 0.26 eV (77%) in HSE06-D3(BJ), 0.21 eV (62%) in rev-vdW-DF2, 0.19 eV (57%) in RPBE. An apparent activation energy of sticking is only a rough measure of the saddle's energy from the gas.", "In 94 random steps of this kind, a second search with two to four times the tries found a path more than 0.1 eV lower, or one with no barrier, in 6, where barriers averaged 1.0 eV. Six slower ones hadn't ended, and neither search can find a mechanism that wasn't among its routes.", "On our structures, mostly of non-metals, VASP's single points repeated 133 of r²SCAN+rVV10's barriers to 0.008 eV on average (1% of their mean size), and 159 reaction energies to 0.012 eV (1%). A finer k-mesh moved such values by under 0.01 eV on average (under 1%), and by 0.17 eV at most.", "Energies are electronic ones, extrapolated to no smearing, with no zero-point, thermal or entropy terms and no spin–orbit coupling. They hold for this slab and coverage, and the slab's size wasn't varied for this case."], "doubts": ["Some of these results are doubtful; see the notes after them."], "reacting_bonds": {"site_and_mechanism": "SiH₃ goes to a surface Si atom and H to the other", "bonds_to_form": ["Si145–Si11", "H146–Si12"], "bonds_to_break": ["Si145–H146"]}, "outcome": "One saddle was found on the path.", "values": [{"quantity": "barrier", "definition": "The energy of the saddle less that of the path's start.", "eV": {"r²SCAN+rVV10": 0.33, "HSE06-D3(BJ)": 0.39, "rev-vdW-DF2": 0.41, "RPBE": 0.39}, "agreement": "The slab's 3 methods with dispersion span 0.08 eV, or 24% of r²SCAN+rVV10's value.", "zero_point_term_to_add_eV": {"r²SCAN+rVV10": -0.02}}, {"quantity": "saddle's energy from the gas", "definition": "The energy of the saddle less that of the reactants apart. It's negative where the saddle lies below the gas's level.", "eV": {"r²SCAN+rVV10": -0.02, "HSE06-D3(BJ)": -0.04, "rev-vdW-DF2": 0.09, "RPBE": 0.45}, "agreement": "The slab's 3 methods with dispersion disagree on the sign, and span 0.13 eV.", "zero_point_term_to_add_eV": {"r²SCAN+rVV10": 0.02}}, {"quantity": "reverse barrier", "definition": "The energy of the saddle less that of the path's end.", "eV": {"r²SCAN+rVV10": 2.0, "HSE06-D3(BJ)": 1.98, "rev-vdW-DF2": 1.88, "RPBE": 1.89}, "agreement": "The slab's 3 methods with dispersion span 0.12 eV, or 6% of r²SCAN+rVV10's value.", "zero_point_term_to_add_eV": {"r²SCAN+rVV10": -0.04}}, {"quantity": "largest rise", "definition": "Each method's own largest rise from one state to a later one, between the reactants and the products, among the states that it calculated. In r²SCAN+rVV10 it's from the path's start to the saddle.", "eV": {"r²SCAN+rVV10": 0.33, "HSE06-D3(BJ)": 0.39, "rev-vdW-DF2": 0.41, "RPBE": 0.45}, "agreement": "The slab's 3 methods with dispersion span 0.08 eV, or 24% of r²SCAN+rVV10's value.", "zero_point_term_to_add_eV": {"r²SCAN+rVV10": -0.02}}, {"quantity": "adsorption energy", "definition": "The energy of the path's start less that of the reactants apart. It's negative where the gas binds, before it reacts. Only places near the reacting sites were searched.", "eV": {"r²SCAN+rVV10": -0.35, "HSE06-D3(BJ)": -0.43, "rev-vdW-DF2": -0.32, "RPBE": 0.05}, "agreement": "The slab's 3 methods with dispersion agree on the sign, and span 0.11 eV, or 31% of r²SCAN+rVV10's value. RPBE, without dispersion, has the opposite sign to r²SCAN+rVV10.", "zero_point_term_to_add_eV": {"r²SCAN+rVV10": 0.04}}, {"quantity": "reaction energy", "definition": "The energy of the path's end less that of the reactants apart. It's negative where the step releases energy. The product is the minimum in which this path ends, and may not be the lowest.", "eV": {"r²SCAN+rVV10": -2.02, "HSE06-D3(BJ)": -2.02, "rev-vdW-DF2": -1.79, "RPBE": -1.45}, "agreement": "The slab's 3 methods with dispersion agree on the sign, and span 0.23 eV, or 11% of r²SCAN+rVV10's value. RPBE, without dispersion, has the same sign as r²SCAN+rVV10.", "zero_point_term_to_add_eV": {"r²SCAN+rVV10": 0.06}}, {"quantity": "reaction energy to the lowest product found", "definition": "The same equation's energy, to the lowest product found, which DFT relaxed from a form that this or a like step had reached. This case's series take this value. Its route or site, before it relaxed: SiH₃ goes to a surface Si atom and H to the other. In it Si11 is bonded to H146, Si27, Si12 and Sb23; Si12 is bonded to Si145, Si28, Si24 and Si11; Si145 is bonded to H149, H147, H148 and Si12; H146 is bonded to Si11.", "eV": {"r²SCAN+rVV10": -2.33, "HSE06-D3(BJ)": -2.43, "rev-vdW-DF2": -2.03, "RPBE": -1.71}, "agreement": "The slab's 3 methods with dispersion agree on the sign, and span 0.40 eV, or 17% of r²SCAN+rVV10's value. RPBE, without dispersion, has the same sign as r²SCAN+rVV10."}], "rate_constants": {"about": "log₁₀ of rates in s⁻¹ over one saddle at one site, by harmonic transition-state theory. Each takes its method's energies, and r²SCAN+rVV10's quantum vibrations of the atoms that the zero-point terms cover, with those under 50 cm⁻¹ raised to that. The spread is that of the methods with dispersion. It isn't the whole error, since tunnelling, other paths, anharmonic motion and the other atoms' entropy are left out. None is given where a barrier is too low for the theory, or from a molecule that the method binds by under 3kT. They haven't been checked against measurements, and aren't rates of growth or etching.", "tables": [{"of": "From the gas over the saddle. It's for a free site and an ideal gas at 1 Torr, and holds while adsorbed molecules mostly desorb again. None is given where they would mostly fill the site.", "rates": [{"celsius": 400, "log10_per_second": {"r²SCAN+rVV10": 2.6, "HSE06-D3(BJ)": 2.7, "rev-vdW-DF2": 1.7, "RPBE": -0.9}, "spread_in_decades": 1.0}, {"celsius": 600, "log10_per_second": {"r²SCAN+rVV10": 2.7, "HSE06-D3(BJ)": 2.8, "rev-vdW-DF2": 2.1, "RPBE": 0.0}, "spread_in_decades": 0.7}, {"celsius": 800, "log10_per_second": {"r²SCAN+rVV10": 2.8, "HSE06-D3(BJ)": 2.9, "rev-vdW-DF2": 2.3, "RPBE": 0.6}, "spread_in_decades": 0.6}, {"celsius": 1000, "log10_per_second": {"r²SCAN+rVV10": 2.9, "HSE06-D3(BJ)": 3.0, "rev-vdW-DF2": 2.5, "RPBE": 1.1}, "spread_in_decades": 0.5}]}, {"of": "From the path's start over the saddle. The molecule can desorb instead, so this doesn't rank gases by how readily they react.", "rates": [{"celsius": 400, "log10_per_second": {"r²SCAN+rVV10": 9.7, "HSE06-D3(BJ)": 9.3, "rev-vdW-DF2": 9.1, "RPBE": null}, "spread_in_decades": 0.6}, {"celsius": 600, "log10_per_second": {"r²SCAN+rVV10": 10.2, "HSE06-D3(BJ)": 9.9, "rev-vdW-DF2": 9.7, "RPBE": null}, "spread_in_decades": 0.5}, {"celsius": 800, "log10_per_second": {"r²SCAN+rVV10": 10.5, "HSE06-D3(BJ)": 10.3, "rev-vdW-DF2": 10.2, "RPBE": null}, "spread_in_decades": 0.3}, {"celsius": 1000, "log10_per_second": {"r²SCAN+rVV10": null, "HSE06-D3(BJ)": 10.6, "rev-vdW-DF2": null, "RPBE": null}}]}, {"of": "Backwards from the path's end over the saddle.", "rates": [{"celsius": 400, "log10_per_second": {"r²SCAN+rVV10": -2.0, "HSE06-D3(BJ)": -1.9, "rev-vdW-DF2": -1.2, "RPBE": -1.3}, "spread_in_decades": 0.8}, {"celsius": 600, "log10_per_second": {"r²SCAN+rVV10": 1.4, "HSE06-D3(BJ)": 1.4, "rev-vdW-DF2": 2.0, "RPBE": 1.9}, "spread_in_decades": 0.6}, {"celsius": 800, "log10_per_second": {"r²SCAN+rVV10": 3.5, "HSE06-D3(BJ)": 3.5, "rev-vdW-DF2": 4.0, "RPBE": 4.0}, "spread_in_decades": 0.5}, {"celsius": 1000, "log10_per_second": {"r²SCAN+rVV10": 4.9, "HSE06-D3(BJ)": 5.0, "rev-vdW-DF2": 5.4, "RPBE": 5.3}, "spread_in_decades": 0.5}]}]}, "notes": ["HSE06-D3(BJ)'s values are less sure, since the program warned of the surface before the step, the path's start, the saddle and the path's end (dispersion reference change, gap may close)."], "states": {"about": "All of these are r²SCAN+rVV10's, unless a key names another method. An atom's number is its place in the cell, and a bonded neighbour is any atom within about 1.3 times the sum of the covalent radii, which at a saddle can be a mere contact. Energies count from the surface before the step, with any arriving gas far away. An imaginary wavenumber is from DFT's curvature along a direction that the optimiser's model gave, so its size is a lower limit. Stiff vibrations are the harmonic ones above 1300 cm⁻¹, of the atoms around the reacting bonds alone. Bader's charges are left out where their basins were doubtful, and on a slab with covalent bonds between like atoms, where their signs can mislead. Löwdin's are on another scale, and are too positive by the electrons that their orbitals miss, as their mean shows. Atoms' moments are Hirshfeld's. A slab's gap and edges are those of the whole thin slab at its k-points, surface states and underside included, so they aren't the material's own. Those points omit Γ, so they can overstate even the slab's gap, and serve only to compare states. Where a molecule has no bound empty level, its LUMO is a state of its box. The dipole is the whole cell's, and is positive where its positive end is on top.", "in_order": [{"state": "the surface before the step", "is": "a minimum", "bonded_neighbours_Å": {"Si11": "Si12 2.37, Si27 2.41, Sb23 2.64", "Si12": "Si28 2.31, Si24 2.33, Si11 2.37"}, "loewdin_charges_e": {"Si11": -0.12, "Si12": 0.15, "mean of all atoms": 0.04}, "moments_muB": {"cell": 1.0, "Si12": 0.24, "Si7": 0.13}, "gap_eV": {"r²SCAN+rVV10": 0.2, "HSE06-D3(BJ)": 0.33}, "band_edges_from_the_vacuum_eV": {"r²SCAN+rVV10": {"highest_filled": -4.92, "lowest_empty": -4.73}, "HSE06-D3(BJ)": {"highest_filled": -4.87, "lowest_empty": -4.54}}, "dipole_e_Å": -0.36}, {"state": "the arriving gas", "is": "a molecule of SiH₄", "lengths_Å": {"Si145–H146": 1.48}, "stiff_vibrations_per_cm": [2237, 2242, 2243, 2244], "bonded_neighbours_Å": {"Si145": "H148 1.48, H147 1.48, H146 1.48, H149 1.48", "H146": "Si145 1.48"}, "loewdin_charges_e": {"Si145": 0.56, "H146": -0.08, "mean of all atoms": 0.05}, "homo_lumo_gap_eV": {"r²SCAN+rVV10": 8.81, "HSE06-D3(BJ)": 9.0}}, {"state": "the path's start", "is": "a minimum", "energy_eV": -0.35, "lengths_Å": {"Si145–Si11": 3.65, "H146–Si12": 1.8, "Si145–H146": 1.55}, "stiff_vibrations_per_cm": [1863, 2240, 2277, 2292], "bonded_neighbours_Å": {"Si11": "Si27 2.40, Si12 2.42, Sb23 2.64", "Si12": "H146 1.80, Si28 2.33, Si24 2.36, Si11 2.42", "Si145": "H149 1.47, H148 1.47, H147 1.48, H146 1.55", "H146": "Si145 1.55, Si12 1.80"}, "loewdin_charges_e": {"Si11": -0.18, "Si12": 0.23, "Si145": 0.66, "H146": -0.09, "mean of all atoms": 0.04}, "moments_muB": {"cell": 1.0, "Si7": 0.15, "Si4": 0.11}, "gap_eV": {"r²SCAN+rVV10": 0.12, "HSE06-D3(BJ)": 0.16}, "dipole_e_Å": 0.04}, {"state": "the saddle", "is": "a saddle", "energy_eV": -0.02, "lengths_Å": {"Si145–Si11": 2.74, "H146–Si12": 1.59, "Si145–H146": 1.77}, "angles_deg": {"H146–Si145–Si11": 80, "Si145–H146–Si12": 116}, "imaginary_wavenumber_per_cm": 209, "stiff_vibrations_per_cm": [1752, 2145, 2199, 2251], "bonded_neighbours_Å": {"Si11": "Si27 2.38, Si12 2.40, Si145 2.74, Sb23 2.60", "Si12": "H146 1.59, Si28 2.35, Si24 2.36, Si11 2.40, Si145 2.85", "Si145": "H148 1.48, H149 1.48, H147 1.49, H146 1.77, Si11 2.74, Si12 2.85", "H146": "Si12 1.59, Si145 1.77"}, "loewdin_charges_e": {"Si11": -0.16, "Si12": 0.2, "Si145": 0.62, "H146": -0.05, "mean of all atoms": 0.04}, "moments_muB": {"cell": 1.0, "Si7": 0.11}, "gap_eV": {"r²SCAN+rVV10": 0.11, "HSE06-D3(BJ)": 0.15}, "dipole_e_Å": -0.13}, {"state": "the path's end", "is": "a minimum", "energy_eV": -2.02, "lengths_Å": {"Si145–Si11": 2.34, "H146–Si12": 1.49, "Si145–H146": 4.03}, "stiff_vibrations_per_cm": [2159, 2202, 2220, 2227], "bonded_neighbours_Å": {"Si11": "Si145 2.34, Si27 2.35, Si12 2.40, Sb23 2.59", "Si12": "H146 1.49, Si28 2.35, Si24 2.37, Si11 2.40", "Si145": "H147 1.48, H148 1.48, H149 1.49, Si11 2.34", "H146": "Si12 1.49"}, "loewdin_charges_e": {"Si11": 0.03, "Si12": 0.16, "Si145": 0.43, "H146": -0.04, "mean of all atoms": 0.04}, "moments_muB": {"cell": 1.0, "Si7": 0.11}, "gap_eV": {"r²SCAN+rVV10": 0.12, "HSE06-D3(BJ)": 0.15}, "dipole_e_Å": -0.22}]}, "structures": {"about": "Positions in Å of the reacting groups and the atoms that hold them, with the vacuum along +z. The slab is periodic in its plane, so two bonded atoms may be printed a cell apart. The minima and saddles are r²SCAN+rVV10's.", "the path's start": "Si11 8.39 7.89 15.47; Si12 10.67 7.73 14.67; Sb23 7.74 5.87 13.91; Si24 11.42 5.69 13.78; Si27 7.82 9.52 13.80; Si28 11.44 9.74 13.76; Si145 11.29 7.65 17.68; H146 11.65 7.71 16.18; H147 12.63 7.57 18.31; H148 10.59 8.91 17.98; H149 10.48 6.44 17.89", "the saddle": "Si11 8.44 7.88 15.32; Si12 10.77 7.72 14.74; Sb23 7.74 5.83 13.89; Si24 11.43 5.67 13.78; Si27 7.82 9.58 13.77; Si28 11.44 9.75 13.76; Si145 10.06 7.45 17.49; H146 11.28 7.71 16.24; H147 11.34 7.13 18.19; H148 9.56 8.71 18.07; H149 9.24 6.22 17.65", "the path's end": "Si11 8.55 7.88 15.14; Si12 10.94 7.72 14.98; Sb23 7.74 5.78 13.87; Si24 11.43 5.72 13.81; Si27 7.81 9.61 13.73; Si28 11.44 9.68 13.78; Si145 7.54 7.84 17.25; H146 11.47 7.71 16.38; H147 8.02 6.67 18.02; H148 7.86 9.10 17.97; H149 6.07 7.74 17.06"}, "notes_on_the_results": {"doubts": ["The program warned of the lowest product in HSE06-D3(BJ) (dispersion reference change).", "One of the potential's lowest adsorbed complexes reacted as DFT relaxed it, by this step or another, so there may be a way with no barrier, or a deeper well before the saddle.", "The program warned of the electronic state or energy of the saddle (unconfirmed state)."]}, "run_times": ["relaxations with the learned potential PET-MAD and D3(BJ) (144 atoms): 49 s on 8 vCPUs (Intel Xeon).", "r²SCAN+rVV10 relaxation in our DFT code, with the learned potential PET-MAD choosing the steps, 12 runs (144 to 149 atoms): 283 to 1,501 s each on 16 vCPUs (AMD EPYC, AMD EPYC 9755, Intel Xeon).", "r²SCAN+rVV10 single point in our DFT code, with a search for lower electronic states, 15 runs (144 to 149 atoms): 180 to 762 s each on 16 vCPUs (AMD EPYC, AMD EPYC 9755).", "search for the step's paths with the learned potential PET-MAD and D3(BJ), 2 runs (149 to 163 atoms): 2,288 to 3,771 s each on 16 vCPUs (AMD EPYC, Intel Xeon).", "r²SCAN+rVV10 relaxation of a molecule in our DFT code, with the learned potential PET-MAD choosing the steps (5 atoms): 19 s on 8 vCPUs (AMD EPYC).", "r²SCAN+rVV10 single point of a molecule in our DFT code, with a search for lower electronic states (5 atoms): 20 s on 8 vCPUs (AMD EPYC).", "r²SCAN+rVV10 search for saddles and their ends in our DFT code, with the learned potential PET-MAD choosing the steps (149 atoms): 5,540 s on 16 vCPUs (AMD EPYC).", "search for the lowest product with the learned potential PET-MAD and D3(BJ) (149 atoms): 411 s on 16 vCPUs (AMD EPYC).", "rev-vdW-DF2 single point in our DFT code, with a search for lower electronic states, 2 runs (144 to 149 atoms): 187 to 203 s each on 16 vCPUs (AMD EPYC, AMD EPYC 9755).", "RPBE single point in our DFT code, with a search for lower electronic states, 2 runs (144 to 149 atoms): 105 to 153 s each on 16 vCPUs (AMD EPYC, Intel Xeon 6975P-C).", "HSE06-D3(BJ) single point in our DFT code, with a search for lower electronic states (149 atoms): 23 s on one H100.", "rev-vdW-DF2 single point of a molecule in our DFT code, with a search for lower electronic states (5 atoms): 10 s on 8 vCPUs (AMD EPYC).", "RPBE single point of a molecule in our DFT code, with a search for lower electronic states (5 atoms): 6 s on 8 vCPUs (AMD EPYC).", "HSE06-D3(BJ) single point of a molecule in our DFT code, with a search for lower electronic states (5 atoms): 15 s on 8 vCPUs (AMD EPYC).", "HSE06-D3(BJ) single point in our DFT code, with a search for lower electronic states (144 atoms): 25 s on one H200.", "rev-vdW-DF2 single points on 3 structures in our DFT code, with a search for lower electronic states (149 atoms): 921 s on 16 vCPUs (AMD EPYC).", "RPBE single points on 3 structures in our DFT code, with a search for lower electronic states (149 atoms): 682 s on 16 vCPUs (Intel Xeon).", "HSE06-D3(BJ) single points on 3 structures in our DFT code, with a search for lower electronic states (149 atoms): 91 s on one H200.", "r²SCAN+rVV10 force constants by finite differences in our DFT code, 4 runs (144 to 149 atoms): 1,230 to 2,273 s each on 16 vCPUs (AMD EPYC).", "r²SCAN+rVV10 force constants by finite differences in our DFT code (5 atoms): 48 s on 8 vCPUs (AMD EPYC)."]}